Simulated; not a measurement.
{"formula": "La6TeSe3S2", "space_group": "C2/m", "property": "plasma frequency and Fermi velocity", "method": {"name": "r²SCAN+rVV10", "program": "The DFT code and BoltzTraP2 26.3.1", "known_error": "In our tests on 28 metals, its plasma frequencies missed the measured ones by 13% in the median and were mostly too high, most of all in the magnets Fe and FeSn, at 1.7 and 2.6 times the measured."}, "notes": ["BoltzTraP2 interpolated the bands from 4057 irreducible k-points. The sums over the Fermi surface are at 300 K, without spin–orbit coupling. The plasma frequency is Drude's, unscreened. All electrons are taken to have one mean free path λ, which isn't calculated. Correlations that make electrons heavier are left out."], "values": {"plasma_frequency_eV": 3.76, "rms_fermi_velocity_1e5_m_per_s": 5.1, "resistivity_times_mean_free_path_1e-16_ohm_m2": 19.3, "lowest_plasma_frequency_eV": 3.35, "highest_plasma_frequency_eV": 4.04, "resistivity_times_mean_free_path_along_best_axis_1e-16_ohm_m2": 17.5, "resistivity_times_mean_free_path_along_worst_axis_1e-16_ohm_m2": 23.2}, "structure": {"cell": {"a": 18.721, "b": 4.283, "c": 8.633, "beta": 103.1}, "sites": [["La", "4i", 0.17, 0, 0.5748], ["La", "4i", 0.1732, 0, 0.1009], ["La", "4i", 0.4926, 0, 0.7317], ["Te", "2a", 0, 0, 0], ["Se", "2c", 0, 0, 0.5], ["Se", "4i", 0.3379, 0, 0.1673], ["S", "4i", 0.3308, 0, 0.6635]], "relaxed_in": "r²SCAN+rVV10", "starting_structure": "a calculated one from the Alexandria database"}, "ground_state": {"method": "r²SCAN+rVV10", "program": "dft", "energy_above_hull_meV_per_atom": 32, "magnetic_order": "none"}, "notes_on_the_results": {"notes": ["The plasma frequency is 4.04 eV at 10° from the normal to the bc plane, 3.84 along b and 3.35 at 10° from c, with a root mean square of 3.76. On their own k-mesh, these sums have 0.58 states per eV and atom at the Fermi level.", "The resistivity times λ is 17.5 × 10⁻¹⁶ Ω m² at 6° from the normal to the bc plane, 18.1 along b and 23.2 at 6° from c, with a harmonic mean of 19.3."]}, "run_times": {"this_property": ["r²SCAN+rVV10 single point with band energies, 11 runs (12 atoms, 162 k-points): from 18 s (bands at 69 k-points) to 89 s (bands at 1,353 k-points) on 16 vCPUs (AMD EPYC), summing to 8.3 min.", "BoltzTraP2, band interpolation and Boltzmann transport, 4 runs (12 atoms, 7 bands): from 4 s (69 irreducible k-points) to 9 s (1,171 irreducible k-points) on 4 vCPUs (AMD EPYC), summing to 21 s.", "BoltzTraP2, band interpolation and Boltzmann transport (12 atoms, 7 bands, 4,057 irreducible k-points): 36 s on 32 vCPUs (Intel Xeon).", "Together these used 2.5 vCPU-hours."]}}